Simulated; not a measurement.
{"formula": "SrS3", "space_group": "Aea2", "property": "Raman spectrum", "method": {"name": "harmonic modes at Γ, from force constants by displacements in r²SCAN+rVV10, and Born charges and Raman tensors by perturbation theory in r²SCAN, with Placzek's formula for a powder's areas at 532 nm and 300 K, off resonance", "program": "The DFT code, with our own scripts for the modes, their symmetries and their areas", "known_error": "In our tests on 40 insulators, half of 110 measured Raman lines were met within 1.4%, and nine in ten within 7%; the line of largest area was the one that is measured strongest in 8 of 10 crystals (whose spectra we took from memory), and no efficiency was set against a measured one."}, "notes": ["Strongest means of largest area. Widths aren't calculated, and a narrow line may stand taller.", "Only a few kinds of bond are examined in naming a mode's motion, so it may also stretch others.", "Polar modes are given at their transverse frequencies, with only the Raman area that is scattered within about 15 cm⁻¹ of those. Their longitudinal and oblique waves scatter at other frequencies, and are left out of the lines, the total and the shares.", "Stability away from Γ wasn't calculated.", "The remaining notes are on the crystal's structure and ground state.", "A real form can lie above another if it is made at high pressure or temperature. DFT can also misrank two forms, as r²SCAN puts rutile above anatase, and hcp Co above bcc.", "The gap in r²SCAN+rVV10 is typically 20 to 30% too narrow, by our tests."], "caution": "Some of these results are doubtful; see the notes after them.", "values": {"lines_allowed_by_symmetry": 21, "strongest_line_cm-1": 62, "strongest_line_percent_of_area": 32, "strongest_line_efficiency_1e-9_per_cm_per_sr": 2400, "total_efficiency_1e-9_per_cm_per_sr": 7300, "lines": [{"frequency_cm-1": 42, "symmetry": "B1", "area_percent_of_strongest": null, "kinetic_energy_and_motion": "S 52%, Sr 48%"}, {"frequency_cm-1": 62, "symmetry": "B2", "area_percent_of_strongest": 100, "kinetic_energy_and_motion": "S 99%; turns S₃ groups"}, {"frequency_cm-1": 82, "symmetry": "A2", "area_percent_of_strongest": "<1", "kinetic_energy_and_motion": "Sr 69%, S 31%"}, {"frequency_cm-1": 88, "symmetry": "B1", "area_percent_of_strongest": 3, "kinetic_energy_and_motion": "S 52%, Sr 48%"}, {"frequency_cm-1": 102, "symmetry": "B1", "area_percent_of_strongest": 22, "kinetic_energy_and_motion": "S 95%"}, {"frequency_cm-1": 102, "symmetry": "B2", "area_percent_of_strongest": 5, "kinetic_energy_and_motion": "Sr 82%, S 18%"}, {"frequency_cm-1": 116, "symmetry": "B2", "area_percent_of_strongest": 3, "kinetic_energy_and_motion": "S 61%, Sr 39%"}, {"frequency_cm-1": 136, "symmetry": "A2", "area_percent_of_strongest": "<1", "kinetic_energy_and_motion": "S 80%, Sr 20%; shifts S₃ groups"}, {"frequency_cm-1": 138, "symmetry": "A1", "area_percent_of_strongest": 1, "kinetic_energy_and_motion": "S 54%, Sr 46%"}, {"frequency_cm-1": 173, "symmetry": "B2", "area_percent_of_strongest": 3, "kinetic_energy_and_motion": "S 92%; turns S₃ groups"}, {"frequency_cm-1": 185, "symmetry": "A1", "area_percent_of_strongest": 20, "kinetic_energy_and_motion": "S 97%; turns S₃ groups"}, {"frequency_cm-1": 190, "symmetry": "B1", "area_percent_of_strongest": 6, "kinetic_energy_and_motion": "S 72%, Sr 28%"}, {"frequency_cm-1": 199, "symmetry": "A2", "area_percent_of_strongest": 17, "kinetic_energy_and_motion": "S 94%; turns S₃ groups"}, {"frequency_cm-1": 207, "symmetry": "B1", "area_percent_of_strongest": 2, "kinetic_energy_and_motion": "S 77%, Sr 23%"}, {"frequency_cm-1": 219, "symmetry": "B2", "area_percent_of_strongest": "<1", "kinetic_energy_and_motion": "S 78%, Sr 22%"}, {"frequency_cm-1": 249, "symmetry": "A2", "area_percent_of_strongest": 7, "kinetic_energy_and_motion": "S 96%; bends S₃ groups"}, {"frequency_cm-1": 265, "symmetry": "A1", "area_percent_of_strongest": 8, "kinetic_energy_and_motion": "S 97%; bends S₃ groups"}, {"frequency_cm-1": 473, "symmetry": "A2", "area_percent_of_strongest": 7, "kinetic_energy_and_motion": "S 100%; stretches S–S symmetrically"}, {"frequency_cm-1": 475, "symmetry": "B2", "area_percent_of_strongest": 28, "kinetic_energy_and_motion": "S 100%; stretches S–S antisymmetrically"}, {"frequency_cm-1": 480, "symmetry": "A1", "area_percent_of_strongest": 60, "kinetic_energy_and_motion": "S 100%; stretches S–S symmetrically"}, {"frequency_cm-1": 480, "symmetry": "B1", "area_percent_of_strongest": 17, "kinetic_energy_and_motion": "S 100%; stretches S–S antisymmetrically"}], "optical_modes_by_where_symmetry_allows_them": {"Raman": "5A2", "Raman and infrared": "4A1 + 6B1 + 6B2"}, "mean_electronic_permittivity": 4.96}, "structure": {"cell": {"a": 6.825, "b": 8.121, "c": 7.088}, "sites": [["Sr", "4a", 0, 0, 0], ["S", "4a", 0, 0, 0.4635], ["S", "8b", 0.1394, 0.1673, 0.6405]], "relaxed_in": "r²SCAN+rVV10", "starting_structure": "a calculated one from the Materials Project"}, "ground_state": {"method": "r²SCAN+rVV10", "program": "dft", "energy_above_hull_meV_per_atom": 22, "magnetic_order": "none"}, "notes_on_the_results": {"notes": ["Its lines under 50 cm⁻¹ aren't counted among the strongest, in the shares or in the efficiencies. They lie close to the laser's own line, and their areas go nearly as the inverse square of an unsure frequency. As calculated, and in percent of the strongest line above 50 cm⁻¹, the area is 73 at 42 cm⁻¹.", "In the vibration at 62 cm⁻¹, with the largest move of an atom taken as 0.1 Å, the first-order changes of length include −0.10 to +0.10 Å for Sr–S (2.98 to 3.42 Å long, and changing most at 3.42).", "For the three strongest lines above 50 cm⁻¹, the sites with at least 15% of the kinetic energy are: S1 (87%) in the B2 line at 62 cm⁻¹; S2 (51%) and S1 (49%) in the A1 line at 480 cm⁻¹; S1 (57%) and S2 (43%) in the B2 line at 475 cm⁻¹. An element's sites are numbered in the structure's order.", "With a least direct gap of only 1.25 eV in r²SCAN+rVV10, the Raman strengths are rough, and in our test a gap of 1.2 eV gave ZnO the wrong strongest line. They grow fast as a gap narrows, so any error in the gap shows in them, and a laser of 2.33 eV that is near the real gap, or above it, gives other strengths, by resonance.", "The remaining notes are on the crystal's structure and ground state.", "In a separate calculation of its elastic constants at 0 K, a strain lowered the structure's energy, so it came out mechanically unstable. These values are for it undistorted.", "Another structure of this formula, one built by analogy with a form of BaS₃, in space group P-42_1m, lies 10 meV per atom below the crystal."]}, "run_times": {"this_property": ["r²SCAN+rVV10 finite-difference Γ-point phonons with their ground state, 2 runs (8 atoms): 78 s (128 k-points) and 4.6 min (500 k-points) on 16 vCPUs (Intel Xeon).", "r²SCAN DFPT permittivity and Born charges with their ground state (8 atoms, 128 k-points, further k-points of its own for the field's response): 29 s on 16 vCPUs (Intel Xeon).", "r²SCAN DFPT Raman tensors and χ⁽²⁾ with their ground state (8 atoms, 100 k-points, 180-point k-mesh for the density and further k-points of its own for the field's response): 2.1 min on 16 vCPUs (AMD EPYC).", "Together these used 2.3 vCPU-hours."]}}